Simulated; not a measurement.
{"property": "adsorption energy", "adsorbate": "W(NtBu)2(NMe2)2", "adsorbate_name": "bis(tert-butylimido)bis(dimethylamido)tungsten", "adsorbate_formula": "C12H30N4W", "surface": "a free sheet of graphene", "series": ["Adsorption of compounds of W on a free sheet of graphene, changing the ligands", "Adsorption of W(NtBu)2(NMe2)2 on layered materials, changing the material"], "definition": "The energy of the slab with one adsorbate, less those of the relaxed clean slab and the free adsorbate, so that a negative one means binding. It has no zero-point, thermal or spin–orbit term.", "method": "Plane-wave PAW DFT, with a dipole correction and Gaussian smearing of 0.2 eV, extrapolated to none. r²SCAN+rVV10 relaxed the slabs at a cutoff of 570 eV with a shifted 3×3 mesh. rev-vdW-DF2 and RPBE-D3 are self-consistent single points on those structures, at 510 eV. D3 is the dftd3 library's, with zero damping for RPBE. The free adsorbate is in a box, at Γ with 0.01 eV of smearing, relaxed from a conformer that the learned potential OrbMol chose. The DFT code's cutoffs are the middle of a smooth edge, and its single points have its search for lower electronic states. The slab's runs have no spin, and that with the adsorbate was tested for a magnetic state.", "slab": "The sheet has the bulk crystal's lattice, and one atom is held so that it can't drift. Its cell has 50 C, and one adsorbate on one side, which is 0.77 per nm².", "search": "The learned potential PET-MAD with D3 and another learned potential proposed poses from 240 starts and 48 further moves. DFT took a few steps in 10 trials, and went on to relax 4. The search was for the whole molecule, and didn't look for its reactions, whose products may lie much lower. Starts were put in contact, so a barrier may lie between the gas and a structure here.", "known_errors": "Against 9 measured energies of hydrocarbons, N₂ and CO on graphite or graphene, r²SCAN+rVV10 passed our check. It missed them by 0.01 eV on average (3% of their mean), and changes between like cases by 0.02 eV (7%). The other methods' errors in the energies were 6% in rev-vdW-DF2 and 6% in RPBE-D3. None of those adsorbates had W, so this case counts as unchecked. In 76 adsorptions of molecules on silicon and, less often, its oxide and nitride, mostly weak ones, the mean differences from our values corrected to CCSD(T) were 8% (0.05 eV) for r²SCAN+rVV10, 10% for rev-vdW-DF2, 12% for ωB97M-V, 15% for RPBE-D3 and 17% for HSE06-D3. In 70 random cases, two searches that were at least as thorough as this one differed by over 0.05 eV in five (by up to 1.2 eV, or about 50%), and in a sixth only one of them found a minimum with the molecule whole. So a lower structure is missed in a few per cent or more. In 25 cases, 1.3 to 2 times the area moved the energy by 0.02 eV on average (1%), and 0.19 at most. In 27 cases on nine crystalline faces, a slab half as thick again moved it by 0.01 eV on average (1%) and 0.08 at most, but on rutile TiO₂(110) the thickness moved it by up to 0.3 eV (12%).", "adsorption_energy_eV": {"r²SCAN+rVV10": -0.81, "rev-vdW-DF2": -0.78, "RPBE-D3": -0.83}, "agreement": "The 3 functionals agree on the sign. They span 0.05 eV, or 6% of r²SCAN+rVV10's value.", "log10_of_the_desorption_rate_per_s": {"about": "Only an estimate, which takes the binding energy for the barrier. Its prefactor of 1e16 per second is assumed, and could be off by two or three powers of ten. Each 0.1 eV of error in the energy is about another, and r²SCAN+rVV10 mostly binds too strongly, so the true rate is probably higher, and may lie outside the range. A reaction may come first.", "150 °C": {"r²SCAN+rVV10": 6, "range_over_the_functionals": [6, 7]}, "300 °C": {"r²SCAN+rVV10": 9, "range_over_the_functionals": [9, 9]}}, "in_r²SCAN+rVV10": {"geometry": {"about": "A bond here is a distance within 0.4 Å of the sum of two covalent radii, or 0.3 Å with H.", "binding": "No atom of it is within bonding distance of the surface, and it has no ordinary hydrogen bond.", "pair_that_comes_nearest_to_a_bond_ang": {"adsorbate H to surface C": 2.74}, "height_of_its_lowest_C_over_the_outermost_C_ang": 3.41, "largest_move_in_the_slab_but_for_H_ang": {"C": 0.02}, "shortest_distance_to_its_periodic_images_ang": 4.04}, "parts_of_the_energy_eV": {"straining_the_slab": 0.0, "straining_the_adsorbate": 0.02, "between_its_periodic_images_without_the_slab": -0.03, "joining_the_two_in_those_shapes": -0.8}, "rVV10's_term_within_the_whole_eV": -0.62, "bader_charges_e": {"net_on_the_adsorbate's_atoms": -0.01}, "dipole_of_the_free_adsorbate_debye": 0.48, "work_function_clean_and_covered_eV": [4.27, 4.12], "other_relaxed_structures": [{"binding": "No atom of it is within bonding distance of the surface, and it has no ordinary hydrogen bond.", "energy_from_the_same_zero_eV": -0.75}], "structure": {"about": "In Å, from the slab's nearest atom, with z along the outward normal.", "cell_ang": [[12.274, 0.0, 0.0], [-6.137, 10.629, 0.0], [0.0, 0.0, 24.0]], "adsorbate": ["W -2.61 -1.67 5.12", "C -2.21 1.95 3.44", "C -1.29 1.11 4.33", "C -0.86 1.93 5.55", "C -0.06 0.66 3.54", "N -2.04 -0.04 4.78", "H -3.08 2.29 4.01", "H -2.56 1.36 2.60", "H -1.68 2.83 3.05", "H -0.23 1.32 6.21", "H -0.29 2.80 5.24", "H -1.73 2.26 6.12", "H -0.36 0.00 2.72", "H 0.62 0.11 4.18", "H 0.47 1.52 3.12", "C 0.53 -3.10 3.47", "C -0.47 -3.88 4.32", "C -1.04 -5.05 3.51", "C 0.23 -4.42 5.58", "N -1.56 -3.04 4.72", "H 0.02 -2.66 2.61", "H 0.97 -2.28 4.05", "H 1.34 -3.75 3.11", "H -1.74 -5.63 4.12", "H -1.56 -4.68 2.63", "H -0.24 -5.72 3.18", "H 0.61 -3.59 6.18", "H 1.06 -5.07 5.31", "H -0.47 -4.98 6.19", "C -2.98 -2.99 7.80", "N -2.93 -1.75 7.05", "C -3.16 -0.60 7.91", "H -3.97 -3.14 8.25", "H -2.77 -3.84 7.15", "H -2.24 -2.99 8.61", "H -4.16 -0.64 8.36", "H -3.08 0.32 7.34", "H -2.43 -0.57 8.72", "C -5.21 -0.86 3.83", "N -4.27 -1.93 4.10", "C -4.78 -3.21 3.66", "H -4.79 0.11 4.11", "H -6.15 -1.00 4.40", "H -5.48 -0.83 2.77", "H -4.02 -3.99 3.78", "H -5.07 -3.16 2.60", "H -5.67 -3.51 4.23"], "nearest_atoms_of_the_slab": ["C 0.00 0.00 0.00", "C -2.46 -4.25 0.02", "C -4.91 -4.25 0.03", "C -6.14 -3.54 0.03", "C -4.91 -1.42 0.03", "C -1.23 -3.54 0.01", "C -3.68 0.71 0.03", "C 0.00 -1.42 0.00", "C -3.68 2.13 0.03", "C 1.23 -2.13 0.01", "C -4.91 0.00 0.04", "C -2.46 0.00 0.02", "C -2.46 -5.67 0.03", "C -1.23 -2.13 0.01", "C -1.23 0.71 0.00", "C -3.68 -3.54 0.03", "C -6.14 -2.13 0.04", "C -2.46 2.83 0.02", "C 1.23 -3.54 0.02", "C -1.23 2.12 0.01", "C 0.00 -4.25 0.02", "C -3.68 -2.13 0.03", "C -1.23 -6.38 0.04", "C 0.00 -5.67 0.03", "C -6.14 0.71 0.05", "C 1.23 0.71 0.02", "C 1.23 2.12 0.03", "C 2.45 -4.25 0.03"]}}, "orbital_levels_from_the_vacuum_eV": {"about": "An empty level within 1.2 eV of the vacuum is left out.", "r²SCAN+rVV10": {"free_adsorbate": {"highest_filled": -4.67}}}, "runs_below": "They are those on the slab with its adsorbate, and any that ran out of memory. The references' had like inputs, and are left out with their warnings. The first steps were stopped after six on purpose, which the DFT code can call a failure.", "run_times": ["relaxations with a learned potential, and not DFT (97 atoms): 54 s on one shared H100.", "search for poses with the learned potential PET-MAD-S 1.6.0 and D3 (97 atoms): 1,810 s on 16 vCPUs (AMD EPYC).", "r²SCAN+rVV10 first steps from several poses in the DFT code, 3 runs (97 atoms): 610 to 1,100 s each on 8 vCPUs (AMD EPYC, Intel Xeon).", "r²SCAN+rVV10 relaxation, 4 runs (97 atoms): 85 to 478 s each on 8 vCPUs (AMD EPYC, Intel Xeon).", "r²SCAN+rVV10 single point, 2 runs (97 atoms): 267 to 1,090 s each on 8 vCPUs (Intel Xeon).", "rev-vdW-DF2 and RPBE single points (97 atoms): 59 s on 8 vCPUs (AMD EPYC)."]}